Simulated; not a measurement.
{"formula": "YInSn", "space_group": "Cmcm", "property": "electric field gradients and quadrupole couplings", "method": {"name": "r²SCAN", "program": "dft", "known_error": "In our tests on 74 crystals, 83 quadrupole couplings of various elements lay typically 10% from the measured ones, and within 25% four times in five, though small ones can be far off."}, "notes": ["The gradients are for atoms at rest. Vzz is the tensor's principal value of largest size. A coupling is the size of eQVzz/h, for the isotope's tabulated quadrupole moment Q (Stone, IAEA, INDC(NDS)-0833, 2021).", "Spin–orbit coupling is left out, which can move the gradients at and beside In and Sn. In our tests it moved some heavy elements' by next to nothing, and Bi's in Bi₂Se₃ by over half."], "caution": "Some of these results are doubtful; see the notes after them.", "values": {"sites": {"Y": {"Vzz_1e21_V_per_m2": 1.23, "asymmetry": 0.18}, "In": {"Vzz_1e21_V_per_m2": -1.31, "asymmetry": 0.05, "Vzz_axis": "along a", "isotope": "115In", "quadrupole_coupling_size_MHz": 24.5, "highest_NQR_line_MHz": 4.08}, "Sn": {"Vzz_1e21_V_per_m2": 19.4, "asymmetry": 0.8}}}, "structure": {"cell": {"a": 4.482, "b": 16.129, "c": 4.327}, "sites": [["Y", "4c", 0, 0.0918, 0.25], ["In", "4c", 0, 0.7436, 0.25], ["Sn", "4c", 0, 0.4307, 0.25]], "relaxed_in": "r²SCAN", "starting_structure": "a calculated one from the Alexandria database"}, "ground_state": {"method": "r²SCAN", "program": "dft", "energy_above_hull_meV_per_atom": 44, "magnetic_order": "none"}, "notes_on_the_results": {"notes": ["At In, a coarser mesh of k-points changes the gradient by 11%.", "By Löwdin's projections, In's p orbital along the axis of Vzz holds 0.67 electrons, and the two across it 0.67 each on average. These counts move charge from anions to cations, so they compare only between sites with like neighbours, and to about 0.03 electron. In our tests an imbalance of under 0.2 electron followed the gradient poorly.", "At Y and Sn, a coarser mesh of k-points may change the gradient by up to a quarter, or by 0.04 × 10²¹ V/m² where it is small.", "Where the asymmetry is near 1, Vzz's sign and axis say little."]}, "run_times": {"this_property": ["r²SCAN single point with electric field gradients (6 atoms, 2,688 k-points): 14 s on 16 vCPUs (AMD EPYC).", "r²SCAN single point with electric field gradients (6 atoms, 1,188 k-points): 25 s on 4 vCPUs (AMD EPYC).", "r²SCAN single point (6 atoms, 576 k-points): 26 s on 4 vCPUs (AMD EPYC).", "Together these used 7.1 vCPU-minutes."]}}